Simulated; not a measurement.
{"formula": "CsHoZnSe3", "space_group": "Cmcm", "property": "infrared spectrum", "method": {"name": "r²SCAN+rVV10, from the harmonic vibrations at Γ and the Born charges, with the response to a field in r²SCAN", "program": "our DFT code", "known_error": "In our tests of r²SCAN on 200 measured infrared and Raman lines of 41 crystals, half of the frequencies were within 1.6% and nine in ten within 7%, soft ones worst, but no intensity was compared with a measurement; none of those tests used our PAW files with 4f in the core."}, "notes": ["By symmetry, the optical modes are 5Ag + 4B1g + B2g + 5B3g, seen in Raman spectra alone; 6B1u + 6B2u + 4B3u, seen in infrared spectra alone; and 2Au, seen in neither.", "Only a few kinds of bond are examined in naming a mode's motion, so it may also stretch others.", "The lines are at their harmonic, transverse frequencies. Stability away from Γ wasn't calculated. Intensities are areas, averaged over directions and for a mole of the formula as it's written. A relative one has the largest as 100, and is null where symmetry forbids the line. Brackets give the direction of the field that is absorbed. Only the main shares of the kinetic energy are given.", "The remaining notes are on the crystal's structure and ground state.", "Ho is calculated as trivalent, with its 4f electrons held in the core, so their moment and levels are left out. Its PAW file is pslibrary's, regenerated with an added f projector that was set by agreement with VASP.", "The gap in r²SCAN+rVV10 is usually too narrow, but the 4f levels that are left out, above all Pr's and Tb's, can really lie inside a wide gap, and make the real one narrower still."], "values": {"infrared_active_lines": 16, "strongest_line_cm-1": 129, "its_intensity_km_per_mol": 325, "total_intensity_km_per_mol": 969, "highest_polar_longitudinal_frequency_cm-1": 246, "lines": [{"frequency_cm-1": 37, "symmetry": "B1u (∥ c)", "relative_intensity": 0, "raman_active": false, "kinetic_energy": "Cs 40%, Ho 33%, Se 25%"}, {"frequency_cm-1": 47, "symmetry": "B1g", "relative_intensity": null, "raman_active": true, "kinetic_energy": "Cs 89%"}, {"frequency_cm-1": 52, "symmetry": "Ag", "relative_intensity": null, "raman_active": true, "kinetic_energy": "Cs 51%, Se 27%, Zn 22%"}, {"frequency_cm-1": 52, "symmetry": "Au", "relative_intensity": null, "raman_active": false, "kinetic_energy": "Ho 63%, Se 37%"}, {"frequency_cm-1": 52, "symmetry": "B3g", "relative_intensity": null, "raman_active": true, "kinetic_energy": "Cs 99%"}, {"frequency_cm-1": 57, "symmetry": "B3u (∥ a)", "relative_intensity": 0, "raman_active": false, "kinetic_energy": "Cs 75%, Ho 17%"}, {"frequency_cm-1": 63, "symmetry": "B1u (∥ c)", "relative_intensity": 2, "raman_active": false, "kinetic_energy": "Cs 37%, Ho 34%, Se 27%"}, {"frequency_cm-1": 76, "symmetry": "B2u (∥ b)", "relative_intensity": 5, "raman_active": false, "kinetic_energy": "Cs 42%, Ho 29%, Se 20%"}, {"frequency_cm-1": 77, "symmetry": "B1g", "relative_intensity": null, "raman_active": true, "kinetic_energy": "Zn 52%, Se 37%"}, {"frequency_cm-1": 80, "symmetry": "Ag", "relative_intensity": null, "raman_active": true, "kinetic_energy": "Cs 48%, Se 31%, Zn 21%"}, {"frequency_cm-1": 83, "symmetry": "B3u (∥ a)", "relative_intensity": 2, "raman_active": false, "kinetic_energy": "Zn 44%, Se 32%, Ho 22%"}, {"frequency_cm-1": 83, "symmetry": "B2u (∥ b)", "relative_intensity": 7, "raman_active": false, "kinetic_energy": "Cs 35%, Se 34%, Zn 26%"}, {"frequency_cm-1": 86, "symmetry": "B3g", "relative_intensity": null, "raman_active": true, "kinetic_energy": "Se 64%, Zn 35%"}, {"frequency_cm-1": 97, "symmetry": "B1u (∥ c)", "relative_intensity": 22, "raman_active": false, "kinetic_energy": "Ho 43%, Se 40%, Zn 17%"}, {"frequency_cm-1": 111, "symmetry": "B2u (∥ b)", "relative_intensity": 0, "raman_active": false, "kinetic_energy": "Ho 78%"}, {"frequency_cm-1": 128, "symmetry": "B2g", "relative_intensity": null, "raman_active": true, "kinetic_energy": "Se 100%"}, {"frequency_cm-1": 128, "symmetry": "Au", "relative_intensity": null, "raman_active": false, "kinetic_energy": "Se 63%, Ho 37%"}, {"frequency_cm-1": 129, "symmetry": "B3u (∥ a)", "relative_intensity": 100, "raman_active": false, "kinetic_energy": "Se 62%, Ho 33%"}, {"frequency_cm-1": 131, "symmetry": "B1g", "relative_intensity": null, "raman_active": true, "kinetic_energy": "Se 95%"}, {"frequency_cm-1": 148, "symmetry": "B3g", "relative_intensity": null, "raman_active": true, "kinetic_energy": "Se 96%"}, {"frequency_cm-1": 149, "symmetry": "B1u (∥ c)", "relative_intensity": 48, "raman_active": false, "kinetic_energy": "Se 51%, Ho 38%"}, {"frequency_cm-1": 155, "symmetry": "B1g", "relative_intensity": null, "raman_active": true, "kinetic_energy": "Se 61%, Zn 39%", "motion": "stretches Zn–Se"}, {"frequency_cm-1": 157, "symmetry": "B3u (∥ a)", "relative_intensity": 22, "raman_active": false, "kinetic_energy": "Se 60%, Zn 40%", "motion": "stretches Zn–Se"}, {"frequency_cm-1": 159, "symmetry": "Ag", "relative_intensity": null, "raman_active": true, "kinetic_energy": "Se 98%"}, {"frequency_cm-1": 167, "symmetry": "B2u (∥ b)", "relative_intensity": 0, "raman_active": false, "kinetic_energy": "Se 94%"}, {"frequency_cm-1": 171, "symmetry": "Ag", "relative_intensity": null, "raman_active": true, "kinetic_energy": "Se 86%"}, {"frequency_cm-1": 171, "symmetry": "B1u (∥ c)", "relative_intensity": 42, "raman_active": false, "kinetic_energy": "Se 78%, Ho 19%"}, {"frequency_cm-1": 173, "symmetry": "B2u (∥ b)", "relative_intensity": 13, "raman_active": false, "kinetic_energy": "Se 55%, Ho 45%"}, {"frequency_cm-1": 190, "symmetry": "B3g", "relative_intensity": null, "raman_active": true, "kinetic_energy": "Se 100%"}, {"frequency_cm-1": 198, "symmetry": "Ag", "relative_intensity": null, "raman_active": true, "kinetic_energy": "Se 58%, Zn 42%", "motion": "stretches Zn–Se"}, {"frequency_cm-1": 221, "symmetry": "B2u (∥ b)", "relative_intensity": 17, "raman_active": false, "kinetic_energy": "Se 46%, Zn 43%", "motion": "stretches Zn–Se"}, {"frequency_cm-1": 234, "symmetry": "B1u (∥ c)", "relative_intensity": 16, "raman_active": false, "kinetic_energy": "Zn 56%, Se 38%", "motion": "stretches Zn–Se"}, {"frequency_cm-1": 235, "symmetry": "B3g", "relative_intensity": null, "raman_active": true, "kinetic_energy": "Zn 61%, Se 38%", "motion": "stretches Zn–Se"}]}, "structure": {"cell": {"a": 4.105, "b": 15.796, "c": 10.836}, "sites": [["Cs", "4c", 0, 0.2588, 0.25], ["Ho", "4a", 0, 0, 0], ["Zn", "4c", 0, 0.5407, 0.25], ["Se", "4c", 0, 0.946, 0.25], ["Se", "8f", 0, 0.3813, 0.5572]], "relaxed_in": "r²SCAN+rVV10", "starting_structure": "a measured one from the Crystallography Open Database"}, "ground_state": {"method": "r²SCAN+rVV10", "program": "our DFT code", "energy_above_hull_meV_per_atom": 0, "magnetic_order_without_4f_moments": "none"}, "notes_on_the_results": {"notes": ["The Born charges, as means over directions and each element's atoms, are 1.42 for Cs, 3.52 for Ho, 1.54 for Zn and −2.16 for Se. A line's dipole needn't follow from the mean Born charges, since their principal values run from 1.11 to 1.90 for Cs, from 1.67 to 4.52 for Ho, from 0.81 to 1.94 for Zn and from −3.19 to −1.17 for Se."]}, "run_times": {"this_property": ["Our DFT code, r²SCAN+rVV10 finite-difference Γ-point phonons with their ground state (12 atoms, 81 k-points): 7.0 min on 16 vCPUs (AMD EPYC).", "Our DFT code, r²SCAN DFPT permittivity and Born charges with their ground state (12 atoms, 81 k-points, 768-point k-mesh for the field's response in a reduced basis): 4.8 min on 16 vCPUs (AMD EPYC).", "Together these used 3.1 vCPU-hours."]}}